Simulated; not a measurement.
{"formula": "C11H15N3OS", "space_group": "P-1", "property": "effective masses", "method": {"name": "r²SCAN+rVV10 without spin–orbit coupling or phonons, as the bare bands' conductivity masses, averaged over each edge's carriers at 300 K", "program": "The DFT code and BoltzTraP2 26.3.1"}, "notes": ["A carrier's mass is the harmonic mean over directions.", "The distance to the next band is the least at one k-point, among the states within 0.1 eV of the edge.", "A density-of-states mass gives the effective density of states at 300 K, and can lie under the conductivity mass where a band isn't parabolic.", "Coordinates of k are in the reciprocal axes of the conventional cell.", "The remaining notes are on the crystal's structure and ground state.", "In a crystal of molecules, the gap in r²SCAN+rVV10 was typically 35 to 45% narrower than by G₀W₀ in our tests."], "structure": {"cell": {"a": 4.525, "b": 9.555, "c": 13.462, "alpha": 88.03, "beta": 87.79, "gamma": 78.3}, "sites": [["C", "2i", 0.0417, 0.4227, 0.1335], ["C", "2i", 0.0816, 0.3459, 0.7781], ["C", "2i", 0.2088, 0.4532, 0.836], ["C", "2i", 0.25, 0.8049, 0.8627], ["C", "2i", 0.2674, 0.9576, 0.3147], ["C", "2i", 0.3354, 0.3561, 0.5261], ["C", "2i", 0.363, 0.3237, 0.4159], ["C", "2i", 0.4198, 0.8616, 0.7078], ["C", "2i", 0.4412, 0.0356, 0.2538], ["C", "2i", 0.4461, 0.8265, 0.6007], ["C", "2i", 0.4638, 0.0097, 0.1491], ["H", "2i", 0.042, 0.6027, 0.2859], ["H", "2i", 0.0721, 0.7054, 0.1758], ["H", "2i", 0.1426, 0.3628, 0.1984], ["H", "2i", 0.1388, 0.3302, 0.3856], ["H", "2i", 0.2208, 0.46, 0.0897], ["H", "2i", 0.2105, 0.4646, 0.5386], ["H", "2i", 0.2184, 0.2817, 0.5668], ["H", "2i", 0.263, 0.2623, 0.7498], ["H", "2i", 0.2195, 0.8312, 0.5734], ["H", "2i", 0.3228, 0.4008, 0.9017], ["H", "2i", 0.3782, 0.4951, 0.7904], ["H", "2i", 0.3586, 0.9153, 0.9823], ["H", "2i", 0.4677, 0.4019, 0.3738], ["H", "2i", 0.4557, 0.0945, 0.4424], ["H", "2i", 0.4418, 0.6549, 0.4425], ["O", "2i", 0.3455, 0.9229, 0.1067], ["N", "2i", 0.1191, 0.8962, 0.3645], ["N", "2i", 0.2649, 0.7822, 0.7669], ["N", "2i", 0.3709, 0.9056, 0.9049], ["S", "2i", 0.0732, 0.7037, 0.947]], "relaxed_in": "r²SCAN+rVV10", "starting_structure": "a measured one from the Crystallography Open Database"}, "values": {"electron_mass_mₑ": 3.7, "electron_masses_by_direction_mₑ": {"at 5° from a": 1.6, "at 3° from c": 6.0, "at 2° from the normal to the ac plane": 30}, "electron_density_of_states_mass_mₑ": 3.5, "effective_density_of_conduction_states_at_300_K_per_cm3": 1.6e+20, "conduction_bottom_at": "zone-boundary point k = (0.5, 0.5, 0)", "distance_to_the_next_conduction_band_eV": 0.13, "hole_mass_mₑ": 5.8, "hole_masses_by_direction_mₑ": {"at 7° from a": 2.5, "at 8° from the normal to the ac plane": 14, "at 2° from the normal to the ab plane": 24}, "hole_density_of_states_mass_mₑ": 4.6, "effective_density_of_valence_states_at_300_K_per_cm3": 2.5e+20, "valence_top_at": "zone-boundary point k = (0.5, 0.5, 0)", "distance_to_the_next_valence_band_eV": 0.03}, "ground_state": {"method": "r²SCAN+rVV10", "program": "dft", "energy_above_hull_meV_per_atom": 166, "magnetic_order": "none"}, "notes_on_the_results": {"notes": ["The remaining notes are on the crystal's structure and ground state.", "Its volume ends 5% smaller than in the measured structure from which it began. The calculation leaves out thermal and zero-point expansion."], "on_the_method": {"known_error": "We have no test on crystals of molecules or on bands as narrow as its electrons' and holes', whose masses depend strongly on the functional, and whose real carriers often hop as small polarons."}}, "run_times": {"this_property": ["r²SCAN+rVV10 single point with band energies, 4 runs (62 atoms, 16 k-points): from 16 s (bands at 55 k-points) to 41 s (bands at 320 k-points) on 16 vCPUs (AMD EPYC), summing to 2.0 min.", "BoltzTraP2, band interpolation and Boltzmann transport (62 atoms, 4 bands, 234 irreducible k-points): 2 s on 4 vCPUs (Intel Xeon).", "Together these used 32 vCPU-minutes."]}}